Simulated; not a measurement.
{"formula": "SrCr3Ti4O12", "space_group": "Im-3", "property": "effective masses", "method": {"name": "r²SCAN+U without spin–orbit coupling or phonons, as the bare bands' conductivity masses, averaged over each edge's carriers at 300 K", "program": "The DFT code and BoltzTraP2 26.3.1"}, "notes": ["The distance to the next band is the least at one k-point, among the states within 0.1 eV of the edge.", "The moments are held in their order, which a real crystal may have lost at 300 K. Another order, even of nearly the same energy, can halve or double a heavy mass.", "These masses can depend strongly on the U, and with the same U two codes differed by a quarter in one of our tests. Real carriers in such a crystal may hop as small polarons, which are left out.", "The remaining notes are on the crystal's structure and ground state.", "In our tests on oxides, the gap in r²SCAN with a U missed measured ones by 0.5 eV on average, and was about as often too wide as too narrow.", "r²SCAN+U can choose the wrong magnetic order, or give one to a crystal that really has none."], "caution": "Some of these results are doubtful; see the notes after them.", "structure": {"cell": {"a": 7.511}, "sites": [["Sr", "2a", 0, 0, 0], ["Cr", "6b", 0, 0.5, 0.5], ["Ti", "8c", 0.25, 0.25, 0.25], ["O", "24g", 0, 0.1855, 0.3004]], "relaxed_in": "r²SCAN+U (U = 1 eV on Cr and 1.4 eV on Ti)", "starting_structure": "a calculated one from the Open Quantum Materials Database"}, "values": {"electron_mass_mₑ": 1.2, "electron_density_of_states_mass_mₑ": 1.1, "effective_density_of_conduction_states_at_300_K_per_cm3": 3e+19, "distance_to_the_next_conduction_band_of_its_spin_eV": 0.06, "hole_mass_mₑ": 6.3, "hole_density_of_states_mass_mₑ": 11, "effective_density_of_valence_states_at_300_K_per_cm3": 9.4e+20, "distance_to_the_next_valence_band_of_its_spin_eV": 0.0}, "ground_state": {"method": "r²SCAN+U", "program": "dft", "energy_above_hull_meV_per_atom": 38, "magnetic_order": "antiferromagnetic"}, "notes_on_the_results": {"notes": ["The gap of these bands, 0.69 eV, is well under HSE06's, 1.66, but HSE06 can overstate the gaps of such compounds, so either may be the nearer.", "The magnetic cell is twice as large as the crystal's primitive cell. That folds the bands, so the next band can be the same one, brought from another wavevector.", "The remaining notes are on the crystal's structure and ground state.", "The lowest calculated mixture of competing phases rests on the fitted energy of Cr, with which that metal's compounds are usually off by 0.1 eV for each of its atoms, and seldom by over 0.3. Alloys and other metal-rich compounds of Cr are left out in r²SCAN+U, and one of them might lower the mixture."], "on_the_method": {"known_error": "We have no test on magnets or on bands as narrow as its holes', whose masses depend strongly on the functional and the U, and whose real carriers often hop as small polarons."}}, "run_times": {"this_property": ["r²SCAN+U single point with band energies, 5 runs (40 atoms, 108 k-points, spin-polarised): from 28 s (bands at 15 k-points) to 3.6 min (bands at 320 k-points) on 16 vCPUs (AMD EPYC), summing to 9.6 min.", "BoltzTraP2, band interpolation and Boltzmann transport (40 atoms, 18 bands, 206 irreducible k-points): 5 s on 4 vCPUs (AMD EPYC).", "Together these used 2.6 vCPU-hours."]}}